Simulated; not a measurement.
{"formula": "MgHgSn2As4", "space_group": "I-4", "property": "doping limits", "method": {"name": "r²SCAN+rVV10 supercells of the charged native defects, at one k-point, corrected for their size, and set against HSE06's band edges", "program": "VASP 6.6.1, with our DFT code for the band edges and the permittivity, and pydefect 0.10.1 for the correction", "known_error": "Where two crystals' limits differed by 0.75 eV or more, the one with the lower value had reached the higher measured carrier density in 26 of 26 p-type pairs, mostly against three oxides, and 36 of 47 n-type ones, and in wide gaps the limits can be too hopeful by 0.7 eV or more."}, "notes": ["A limit is the Fermi level at which the first of these native defects costs nothing, and says nothing of whether a dopant dissolves or is shallow.", "The remaining notes are on the crystal's structure and ground state.", "The ground state's two gaps alone don't show whether spin–orbit coupling has inverted the bands."], "caution": "Some of these results are doubtful; see the notes after them.", "structure": {"cell": {"a": 6.095, "c": 11.921}, "sites": [["Mg", "2a", 0, 0, 0], ["Hg", "2c", 0, 0.5, 0.25], ["Sn", "2b", 0, 0, 0.5], ["Sn", "2d", 0, 0.5, 0.75], ["As", "8g", 0.2467, 0.2518, 0.8766]], "relaxed_in": "r²SCAN+rVV10", "starting_structure": "a calculated one from the Open Quantum Materials Database"}, "values": {"host_band_gap_eV": 0.46, "p_type_limit_above_valence_band_eV": 0.3, "n_type_limit_below_conduction_band_eV": -0.64, "growth_for_these_limits": "the only one that competing phases leave"}, "ground_state": {"method": "r²SCAN+rVV10", "program": "our DFT code", "energy_above_hull_meV_per_atom": 13, "magnetic_order": "none"}, "notes_on_the_results": {"notes": ["The limits are from vacancies of Mg, Hg, Sn and As; interstitial Mg, Hg, Sn and As; the antisites As on Mg, As on Hg, As on Sn, Mg on As, Hg on As, Sn on Mg, Sn on Hg, Mg on Sn, Hg on Sn and Sn on As. Net charges are in brackets, with any spin. With its electrons paired, each is taken at its usual charges, or, if it has none, at growing charges of both signs, up to one that is too great for it, and beyond 4 only as far as its ions' full charges lead. Unpaired electrons are tried where one of those states has a level for them. A listed state needn't be the defect's stable one anywhere in the gap, and at a high charge may include carriers that the host traps beside it. The supercell has 48 atoms, and its images lie 11.3 Å apart. There, at one mean-value k-point, away from Γ, VASP relaxed 92 defect structures with PBEsol, and then, with r²SCAN+rVV10, each defect's best at each charge that it held. A relaxation stops, often at its first step in the second functional, once it is predicted to gain under 4 meV more in the first or 8 meV in the second, and that gain is counted. One that runs out of steps may have up to 50 meV left. The size correction (after Kumagai and Oba) uses a static permittivity of 15.8 to 17.1 by axis, from our DFT code's perturbation theory with r²SCAN. That functional gives this crystal a direct gap of only 0.19 eV, so the permittivity is a rough one, from a coarse k-mesh that avoids the points of high symmetry.", "Aligned by the mean electrostatic potential, HSE06's valence-band top lies 0.15 eV below r²SCAN+rVV10's, and its conduction-band bottom 0.15 eV above r²SCAN+rVV10's, whose gap is 0.16 eV with the supercell's settings. These values leave out spin–orbit coupling, which narrows the ground state's gap by 0.09 eV. The chemical potentials are bounded by the crystal's competing phases, calculated in our DFT code with r²SCAN+rVV10 at 0 K. Any lower form of its own formula is ignored. These energies put the crystal 13 meV per atom above its competing phases of other formulas, which is within the functional's error, so it is taken as level with them, which narrows the chemical potentials' range or fixes them.", "p-type limit: 0.30 eV, counted from the valence-band top into the gap. With the Fermi level there, Sn on Mg (2+) costs nothing. This gap is too narrow, beside the method's error, to tell whether p-type doping is hindered. This is with chemical potentials, counted from the elements at 0 K, of −1.39 eV for Mg, 0.00 eV for Hg, −0.16 eV for Sn and −0.03 eV for As, in equilibrium with elemental Hg, solid MgSnAs₂ from the Materials Project, solid MgAs₄ from the Materials Project and solid SnAs (structure by analogy). The limit depends on how stable solid SnAs really is, for which only a predicted structure was used.", "In that growth, with the Fermi level at the valence-band top, the formation energies, in the order in which the donors would pin it, are −0.60 eV for Sn on Mg (2+), −0.58 eV for Sn on Hg (2+), 0.40 eV for interstitial Mg (2+), 0.22 eV for Sn on Hg (+, spin 1/2), 0.79 eV for As on Mg (3+), 0.99 eV for As on Hg (3+), 0.71 eV for As on Mg (2+, spin 1/2), 0.74 eV for As on Hg (2+, spin 1/2), 1.22 eV for Hg on As (3+), 1.77 eV for interstitial Sn (4+), 0.44 eV for Sn on Mg (+, spin 1/2), 0.98 eV for Hg on As (2+, spin 1/2), 1.55 eV for interstitial As (3+), 1.07 eV for interstitial Hg (2+), 0.56 eV for As on Sn (+), 1.71 eV for interstitial Sn (3+, spin 1/2), 1.33 eV for interstitial As (2+, spin 1/2), 0.78 eV for As on Hg (+), 2.54 eV for Mg on As (3+), 1.71 eV for interstitial Sn (2+), 0.91 eV for As on Mg (+), 0.94 eV for Hg on As (+), 2.18 eV for Mg on As (2+, spin 1/2), 1.65 eV for interstitial Hg (+, spin 1/2), 1.67 eV for the As vacancy (+), 2.04 eV for Mg on As (+) and 2.20 eV for interstitial As (+). Where a defect costs more at a greater charge, by these energies it never takes that charge with the Fermi level in the gap. Sn on Mg (2+) has 4 As at 2.65 Å, where Mg had 4 As at 2.60 Å.", "n-type limit: −0.64 eV, counted from the conduction-band bottom into the gap, and so inside the band. Only with the Fermi level there would the Mg vacancy (2−) cost nothing. This is in the same growth. The limit depends on how stable solid SnAs really is, for which only a predicted structure was used.", "In that growth, with the Fermi level at the conduction-band bottom, the formation energies, in the order in which the acceptors would pin it, are 1.29 eV for the Mg vacancy (2−), 1.35 eV for Mg on Sn (2−), 1.45 eV for the Hg vacancy (2−), 1.53 eV for Hg on Sn (2−), 4.09 eV for the Sn vacancy (4−), 3.21 eV for the As vacancy (3−), 3.72 eV for the Sn vacancy (3−, spin 1/2), 2.49 eV for the As vacancy (2−, spin 1/2), 3.76 eV for Hg on As (3−), 1.51 eV for Sn on As (−), 1.54 eV for Hg on Sn (−, spin 1/2), 4.85 eV for Mg on As (3−), 1.64 eV for the As vacancy (−), 5.03 eV for interstitial As (3−), 2.00 eV for Hg on As (−), 4.17 eV for Mg on As (2−, spin 1/2), 2.70 eV for interstitial As (−) and 3.30 eV for Mg on As (−). Where a defect costs more at a greater charge, by these energies it never takes that charge with the Fermi level in the gap. For interstitial As (2−) there is only a rough estimate from PBEsol, by which it would pin the Fermi level later. Around the Mg vacancy (2−), its 4 nearest As (at first 2.60 Å away) move about 0.35 Å inwards.", "The As vacancy (3+), the As vacancy (2+), Mg on As (5+), Mg on As (4+), Hg on As (5+) and Hg on As (4+) are left out, since each doesn't hold that charge here, and takes electrons from the valence band or from distant atoms. Hg on As (2−) is left out, since it doesn't hold that charge here, and gives electrons to the conduction band or to distant atoms. Whether a defect holds a charge was tested only in PBEsol or r²SCAN, so a state that is left out might be held with the Fermi level between r²SCAN's band edge and HSE06's. The n-type limit lies beyond r²SCAN's own band edge, so such a state could pin the Fermi level sooner. A hole or an electron in a wide orbital that is made of a band's own states is taken to move with that band's edge from r²SCAN to HSE06. The formation energies above include that change, which is 0.30 eV for the As vacancy (+), 0.30 eV for Mg on As (3+), 0.15 eV for Mg on As (2+, spin 1/2), 0.15 eV for Sn on Mg (+, spin 1/2), 0.15 eV for the Sn vacancy (3−, spin 1/2), 0.15 eV for Mg on As (2−, spin 1/2) and 0.15 eV for Hg on Sn (−, spin 1/2).", "The remaining notes are on the crystal's structure and ground state.", "In r²SCAN+rVV10, a gap as narrow as this crystal's is often half the real one, or less."]}, "run_times": {"this_property": ["Our DFT code, r²SCAN single point, 2 runs (8 atoms): 10 s (4×4×4 k-mesh) and 21 s (200 k-points) on 4 vCPUs (Intel Xeon Platinum 8259CL).", "Our DFT code, r²SCAN single point with band energies, 3 runs (8 atoms, 5×5×5 k-mesh): from 15 s (bands at 3 k-points) to 30 s (bands at 97 k-points) on 4 vCPUs (Intel Xeon), summing to 62 s.", "Our DFT code, HSE06 single point (8 atoms, 75 k-points): 71 s on 16 vCPUs (AMD EPYC).", "Our DFT code, HSE06 single point with band energies (8 atoms, 75 k-points, bands at 3 k-points): 2.0 min on 16 vCPUs (AMD EPYC).", "Our DFT code, r²SCAN single point with band energies (8 atoms, 75 k-points, bands at 4 k-points): 12 s on 4 vCPUs (AMD EPYC).", "Our DFT code, r²SCAN DFPT permittivity and Born charges with their ground state (8 atoms, 4×4×4 k-mesh): 3.4 min on 16 vCPUs (AMD EPYC).", "Our DFT code, r²SCAN DFPT Γ-point phonons with their ground state (8 atoms, 4×4×4 k-mesh): 11 min on 16 vCPUs (AMD EPYC).", "pydefect, finite-size charge corrections, 138 runs: 2 to 4 s each on 4 vCPUs, summing to 5.6 min.", "Its runs, timed or not, include those on the perfect crystal, and any on an element, but not those behind its hull of competing phases."]}}